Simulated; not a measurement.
{"formula": "C4H12N2O13Sr2", "space_group": "P-1", "property": "effective masses", "method": {"name": "r²SCAN+rVV10 without spin–orbit coupling or phonons, as the bare bands' conductivity masses, averaged over each edge's carriers at 300 K", "program": "The DFT code and BoltzTraP2 26.3.1"}, "notes": ["A carrier's mass is the harmonic mean over directions.", "The distance to the next band is the least at one k-point, among the states within 0.1 eV of the edge.", "A density-of-states mass gives the effective density of states at 300 K, and can lie under the conductivity mass where a band isn't parabolic.", "Values are capped at 50 mₑ. A heavier mass is only rough, and the interpolation's noise can make it far too light.", "Coordinates of k are in the reciprocal axes of the conventional cell.", "The remaining notes are on the crystal's structure and ground state.", "The gap in r²SCAN+rVV10 is typically 20 to 30% too narrow, by our tests."], "caution": "Some of these results are doubtful; see the notes after them.", "structure": {"cell": {"a": 7.407, "b": 7.914, "c": 12.405, "alpha": 107.38, "beta": 93.18, "gamma": 88.19}, "sites": [["Sr", "2i", 0.0181, 0.0631, 0.1749], ["Sr", "2i", 0.4544, 0.8554, 0.3282], ["C", "2i", 0.0709, 0.2665, 0.5251], ["C", "2i", 0.1752, 0.1036, 0.4622], ["C", "2i", 0.3271, 0.8742, 0.039], ["C", "2i", 0.4774, 0.7651, 0.9736], ["O", "2i", 0.0644, 0.3574, 0.1231], ["O", "2i", 0.0547, 0.2752, 0.8909], ["O", "2i", 0.1334, 0.0258, 0.3591], ["O", "2i", 0.1987, 0.9322, 0.9876], ["O", "2i", 0.2093, 0.3676, 0.2804], ["O", "2i", 0.2256, 0.5873, 0.2093], ["O", "2i", 0.2313, 0.709, 0.7086], ["O", "2i", 0.2874, 0.9889, 0.7496], ["O", "2i", 0.3056, 0.0488, 0.5135], ["O", "2i", 0.3303, 0.903, 0.145], ["O", "2i", 0.3289, 0.3855, 0.7806], ["O", "2i", 0.4468, 0.6145, 0.4232], ["O", "2i", 0.4732, 0.7975, 0.6496], ["N", "2i", 0.1682, 0.4388, 0.2051], ["N", "2i", 0.3315, 0.8301, 0.7021], ["H", "2i", 0.0559, 0.67, 0.1314], ["H", "2i", 0.0409, 0.7029, 0.527], ["H", "2i", 0.0208, 0.2461, 0.6013], ["H", "2i", 0.1633, 0.3781, 0.5521], ["H", "2i", 0.0676, 0.3229, 0.9729], ["H", "2i", 0.2274, 0.3591, 0.8195], ["H", "2i", 0.2949, 0.4867, 0.7549], ["H", "2i", 0.37, 0.5134, 0.389], ["H", "2i", 0.442, 0.6438, 0.5048], ["H", "2i", 0.4398, 0.6256, 0.9485], ["H", "2i", 0.4975, 0.8003, 0.8966], ["H", "2i", 0.3982, 0.2186, 0.9736]], "relaxed_in": "r²SCAN+rVV10", "starting_structure": "a measured one from the Crystallography Open Database"}, "values": {"electron_mass_mₑ": 33, "electron_masses_by_direction_mₑ": {"at 9° from b": 22, "at 8° from a": 36, "at 3° from the normal to the ab plane": "over 50"}, "electron_density_of_states_mass_mₑ": 9.5, "effective_density_of_conduction_states_at_300_K_per_cm3": 7.4e+20, "conduction_bottom_at": "zone-boundary point k = (0.5, 0, −0.5)", "distance_to_the_next_conduction_band_eV": 0.05, "hole_mass_mₑ": 9.6, "hole_masses_by_direction_mₑ": {"along [101]": 3.2, "at 28° from [10−1]": "over 50", "at 3° from the normal to the ac plane": "over 50"}, "hole_density_of_states_mass_mₑ": 14, "effective_density_of_valence_states_at_300_K_per_cm3": 1.3e+21, "valence_top_at": "zone-boundary point k = (0.5, 0, −0.5)", "distance_to_the_next_valence_band_eV": 0.05}, "ground_state": {"method": "r²SCAN+rVV10", "program": "dft", "energy_above_hull_meV_per_atom": 336, "magnetic_order": "none"}, "notes_on_the_results": {"notes": ["Electrons, whose edge lies at the zone-boundary point k = (0.5, 0, −0.5): 21.7 mₑ at 9° from b, 35.7 at 8° from a and 64 at 3° from the normal to the ab plane, with a harmonic mean of 33.4. Their density-of-states mass, with all bands and valleys, is 9.51 mₑ. At the edge's own wavevector, the next band lies 0.13 eV higher. Among the states within 0.1 eV of the edge, that vertical distance falls to about 0.05 eV.", "Holes, whose edge lies at the zone-boundary point k = (0.5, 0, −0.5): 3.24 mₑ along [101], 450 at 28° from [10−1] and 1400 at 3° from the normal to the ac plane, with a harmonic mean of 9.62. Their density-of-states mass, with all bands and valleys, is 13.7 mₑ. At the edge's own wavevector, the next band lies 0.23 eV lower. Among the states within 0.1 eV of the edge, that vertical distance falls to about 0.05 eV.", "The remaining notes are on the crystal's structure and ground state.", "Its volume ends 7% smaller than in the measured structure from which it began."], "on_the_method": {"known_error": "We have no test on bands as narrow as its electrons' and holes', whose masses depend strongly on the functional, and whose real carriers often hop as small polarons."}}, "run_times": {"this_property": ["r²SCAN+rVV10 single point with band energies, 6 runs (66 atoms, 18 k-points): from 14 s (bands at 1 k-point) to 82 s (bands at 320 k-points) on 16 vCPUs (AMD EPYC), summing to 5.6 min.", "BoltzTraP2, band interpolation and Boltzmann transport (66 atoms, 11 bands, 468 irreducible k-points): 6 s on 4 vCPUs (AMD EPYC).", "Together these used 89 vCPU-minutes."]}}